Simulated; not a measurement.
{"material": "amorphous As₄₀Sb₂₀Te₂₈Se₁₂", "family": "chalcogenide glasses", "design": {"Ge": 0, "As": 40, "Sb": 20, "Si": 0, "Ga": 0, "chalcogens": {"Te": 70, "Se": 30}}, "nominal_atomic_percent": {"As": 40, "Sb": 20, "Te": 28.0, "Se": 12.0}, "method": "One small cell of this glass, which a learned potential quenched from the melt. r²SCAN-D3 in the DFT code relaxed the atoms without spin, in a cell whose volume the potential had set, and HSE06 was run on the result. A gap lies between a cell's highest filled and lowest empty levels at Γ. The gap without tail states leaves about four orbitals per hundred atoms out of each band. The formation energy is from the elements' crystals, with no correction. The quench is many orders of magnitude faster than any real melt's, and the glass has no hydrogen or pores, so a deposited film may be denser or lighter. This composition may crystallise or unmix when it is really melted. In tests r²SCAN-D3 lowered the potential's resting cells by 20 to 75 meV/atom, so the potential's structures are approximate. No glass with Sb and without Ge was compared with measurements. In such selenides this potential has given Sb four Se at 2.72 Å, where measured Ge–Ga–Sb–Se glasses have three at 2.58 Å, so this network may be its artefact.", "check_against_measurements": "None of these values has been checked against measurements.", "atoms_in_the_cell": {"As": 32, "Sb": 16, "Se": 10, "Te": 22}, "shows_crystalline_order": false, "formation_energy_ev_per_atom": 0.046, "r2scan_gap_ev": 0.61, "r2scan_gap_without_tail_states_ev": 1.064, "hse06_gap_ev": 0.867, "hse06_gap_without_tail_states_ev": 1.367, "relaxation": {"converged": true, "steps": 14, "energy_change_ev": -2.472, "largest_force_left_ev_per_angstrom": 0.04}, "structure_from_the_learned_potential": {"cubic_cell_side_angstrom": 13.524, "positions_angstrom": {"As": [[3.204, 11.126, 5.855], [3.67, 10.261, 12.739], [11.16, 5.402, 5.651], [11.719, 6.459, 1.629], [10.337, 3.278, 6.714], [0.982, 8.979, 8.163], [5.866, 2.014, 11.104], [9.458, 6.743, 6.808], [1.635, 9.558, 4.751], [4.411, 2.415, 9.141], [1.594, 0.44, 0.471], [13.494, 9.942, 0.942], [8.3, 11.128, 5.59], [3.478, 8.922, 3.217], [4.57, 8.295, 0.485], [7.023, 5.267, 8.894], [3.104, 13.188, 11.29], [3.946, 7.439, 6.644], [6.476, 4.778, 6.518], [1.512, 7.526, 6.204], [4.931, 10.756, 4.08], [2.503, 7.794, 9.723], [4.011, 0.161, 7.51], [7.75, 6.049, 12.445], [4.612, 4.923, 9.4], [4.027, 5.001, 6.99], [5.592, 13.088, 11.045], [0.397, 7.701, 1.965], [6.781, 8.981, 1.488], [4.694, 7.07, 4.288], [2.656, 4.163, 1.491], [5.904, 12.544, 8.589]], "Sb": [[12.171, 1.669, 5.497], [2.18, 12.346, 8.92], [1.335, 9.162, 11.974], [8.34, 0.099, 2.29], [11.407, 10.307, 10.963], [5.931, 3.549, 3.349], [2.716, 11.65, 1.374], [4.518, 0.968, 3.678], [0.114, 1.104, 8.968], [9.69, 10.225, 3.396], [8.151, 0.907, 7.749], [13.462, 5.222, 7.795], [13.113, 3.88, 13.228], [10.441, 9.241, 7.089], [12.55, 13.149, 0.218], [7.22, 9.159, 10.582]], "Se": [[12.971, 12.405, 11.232], [7.246, 13.137, 4.642], [6.314, 2.387, 6.568], [6.501, 9.518, 5.397], [6.856, 7.588, 8.271], [9.209, 7.549, 11.237], [7.989, 6.87, 1.197], [11.634, 5.969, 12.782], [12.703, 4.344, 2.238], [1.482, 5.559, 9.969]], "Te": [[10.974, 9.713, 0.24], [1.756, 1.831, 2.757], [1.129, 2.562, 6.71], [1.822, 6.785, 13.45], [2.434, 2.228, 10.89], [11.387, 3.697, 9.101], [7.519, 10.68, 13.202], [11.913, 9.126, 4.708], [9.073, 11.374, 9.749], [11.754, 13.143, 7.335], [4.483, 10.279, 9.042], [1.522, 12.554, 4.422], [10.93, 12.773, 3.195], [5.083, 13.328, 1.218], [8.318, 2.247, 10.211], [5.117, 3.876, 0.682], [9.033, 6.34, 4.266], [2.924, 5.102, 3.96], [12.256, 7.842, 8.947], [11.096, 1.929, 13.01], [5.326, 7.028, 11.787], [8.658, 2.817, 2.927]]}}, "structure_relaxed_by_dft": {"cubic_cell_side_angstrom": 13.524, "positions_angstrom": {"As": [[2.836, 11.315, 5.63], [3.846, 10.231, 12.823], [11.174, 5.242, 5.296], [11.877, 6.72, 1.617], [10.448, 2.952, 6.058], [0.873, 8.876, 8.057], [5.984, 2.09, 11.224], [9.501, 6.03, 6.918], [1.511, 9.481, 4.549], [4.358, 2.567, 9.447], [1.664, 0.395, 0.392], [0.204, 9.904, 0.824], [8.181, 11.125, 5.791], [3.557, 8.883, 3.233], [4.586, 8.198, 0.619], [6.83, 5.537, 9.083], [3.434, 13.093, 11.433], [3.831, 7.347, 6.561], [6.373, 5.002, 6.713], [1.413, 7.502, 6.07], [4.838, 10.819, 4.079], [2.717, 8.101, 9.509], [4.258, 0.58, 7.733], [8.014, 6.318, 12.507], [4.287, 5.154, 9.467], [3.894, 4.944, 7.041], [5.889, 13.199, 11.046], [0.674, 7.672, 1.678], [6.711, 9.129, 1.546], [4.609, 6.85, 4.204], [2.695, 4.238, 1.277], [6.173, 12.92, 8.586]], "Sb": [[12.479, 1.254, 5.182], [2.511, 12.508, 9.012], [1.45, 9.305, 11.892], [8.187, 13.453, 2.387], [11.523, 10.288, 11.021], [5.878, 3.456, 3.489], [2.722, 11.605, 1.412], [4.402, 0.911, 3.705], [13.26, 1.162, 8.913], [9.615, 10.197, 3.657], [8.176, 1.098, 7.852], [0.18, 4.969, 7.614], [12.942, 3.922, 13.225], [10.231, 8.545, 7.489], [12.545, 13.099, 0.262], [7.213, 9.474, 10.622]], "Se": [[13.125, 12.368, 11.297], [7.336, 13.191, 4.897], [6.44, 2.58, 6.511], [6.243, 9.685, 5.671], [6.678, 7.768, 8.244], [9.222, 7.842, 11.024], [8.081, 7.17, 1.251], [11.512, 6.105, 12.836], [12.674, 4.479, 2.259], [1.207, 4.983, 9.92]], "Te": [[11.072, 9.913, 0.292], [1.845, 1.891, 2.619], [1.231, 2.233, 6.737], [1.735, 6.671, 12.962], [2.551, 2.065, 11.257], [11.356, 3.448, 8.493], [7.7, 10.734, 13.302], [11.701, 9.068, 5.143], [9.238, 11.635, 10.13], [11.749, 13.006, 7.251], [4.129, 10.175, 8.77], [1.05, 12.544, 4.117], [10.851, 12.752, 3.275], [5.066, 13.438, 1.198], [8.361, 2.459, 10.286], [5.21, 3.967, 0.799], [8.898, 6.174, 4.394], [2.672, 5.11, 3.798], [12.429, 7.349, 8.96], [11.005, 1.86, 13.19], [5.578, 7.106, 11.883], [8.52, 2.708, 2.722]]}}, "run_times": ["a learned potential's quench at 0.5 K/ps in LAMMPS, 4 melts to a run, 4 runs (400 atoms): 6,208 to 6,410 s each on 4 vCPUs (AMD EPYC).", "a learned potential's quench of 6 small cells in LAMMPS (80 atoms): 289 s on 4 vCPUs (AMD EPYC).", "r²SCAN-D3 relaxation, 6 runs (79 to 81 atoms): 177 to 539 s each on 16 vCPUs (AMD EPYC, Intel Xeon).", "r²SCAN-D3 single point, 6 runs (79 to 81 atoms): 7 to 23 s each on 16 vCPUs (AMD EPYC, Intel Xeon).", "HSE06 single point, 6 runs (79 to 81 atoms): 42 to 73 s each on 16 vCPUs (AMD EPYC, Intel Xeon)."]}